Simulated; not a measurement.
{"formula": "Y4Bi2AsSe", "space_group": "P2/m", "property": "plasma frequency and Fermi velocity", "method": {"name": "r²SCAN+rVV10", "program": "The DFT code and BoltzTraP2 26.3.1", "known_error": "In our tests on 28 metals, its plasma frequencies missed the measured ones by 13% in the median and were mostly too high, most of all in the magnets Fe and FeSn, at 1.7 and 2.6 times the measured."}, "notes": ["BoltzTraP2 interpolated the bands from 708 irreducible k-points. The sums over the Fermi surface are at 300 K, without spin–orbit coupling. The plasma frequency is Drude's, unscreened. All electrons are taken to have one mean free path λ, which isn't calculated. Correlations that make electrons heavier are left out."], "structure": {"cell": {"a": 7.374, "b": 4.256, "c": 7.417, "beta": 109.38}, "sites": [["Y", "2m", 0.2386, 0, 0.73], ["Y", "2n", 0.2499, 0.5, 0.2669], ["Bi", "1a", 0, 0, 0], ["Bi", "1e", 0.5, 0.5, 0], ["As", "1f", 0, 0.5, 0.5], ["Se", "1g", 0.5, 0, 0.5]], "relaxed_in": "r²SCAN+rVV10", "starting_structure": "a calculated one from the Alexandria database"}, "values": {"plasma_frequency_eV": 3.49, "rms_fermi_velocity_1e5_m_per_s": 7.07, "resistivity_times_mean_free_path_1e-16_ohm_m2": 28.8, "lowest_plasma_frequency_eV": 3.35, "highest_plasma_frequency_eV": 3.58, "resistivity_times_mean_free_path_along_best_axis_1e-16_ohm_m2": 27.7, "resistivity_times_mean_free_path_along_worst_axis_1e-16_ohm_m2": 30.5}, "ground_state": {"method": "r²SCAN+rVV10", "program": "dft", "energy_above_hull_meV_per_atom": 42, "magnetic_order": "none"}, "notes_on_the_results": {"notes": ["The plasma frequency is 3.58 eV along b, 3.53 at 9° from a and 3.35 at 9° from the normal to the ab plane, with a root mean square of 3.49. On their own k-mesh, these sums have 0.26 states per eV and atom at the Fermi level.", "The resistivity times λ is 27.7 × 10⁻¹⁶ Ω m² along b, 28.2 at 3° from the normal to the bc plane and 30.5 at 3° from c, with a harmonic mean of 28.8."]}, "run_times": {"this_property": ["r²SCAN+rVV10 single point with band energies, 5 runs (8 atoms, 224 k-points): from 11 s (bands at 100 k-points) to 17 s (bands at 708 k-points) on 16 vCPUs (AMD EPYC), summing to 69 s.", "BoltzTraP2, band interpolation and Boltzmann transport, 3 runs (8 atoms, 3 bands): from 4 s (100 irreducible k-points) to 4 s (708 irreducible k-points) on 4 vCPUs (AMD EPYC), summing to 12 s.", "Together these used 19 vCPU-minutes."]}}